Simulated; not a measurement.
{"material": "amorphous Ta₇₉La₁₄Al₇ oxide", "nominal_atomic_percent": {"Al": 2.13, "La": 4.26, "O": 69.6, "Ta": 24.01}, "how_its_cells_were_made": "The learned potential PET-MAD-S 1.6 cooled 6 melts of about 99 atoms (starting temperature 4000 to 4500 K) at 88 to 99 K/ps, with its pressure corrected to DFT's, to 45% of their starting temperature, and then to 300 K in a few ps. VASP, in r²SCAN+rVV10 without spin, then relaxed each glass's atoms and volume at 0 K. Springs kept the hot anions from pairing. So fast a quench leaves more disorder than a real glass has, and the composition may really crystallise or unmix.", "cell": "Number 4 of 6. One cell's values scatter about the glass's.", "atoms_in_the_cell": {"Al": 2, "La": 4, "O": 69, "Ta": 24}, "structure": {"method": "A learned potential's quench, last relaxed in r²SCAN+rVV10 by our DFT code.", "cubic_cell_side_angstrom": 11.191, "positions_angstrom": {"Al": [[4.64, 8.5, 10.84], [9.87, 3.08, 0.03]], "La": [[0.39, 6.37, 1.14], [6.47, 9.43, 8.02], [1.79, 2.76, 1.69], [8.78, 1.15, 6.83]], "O": [[6.01, 5.21, 10.97], [4.79, 7.91, 9.14], [4.09, 2.25, 5.85], [8.75, 6.25, 5.89], [10.31, 9.86, 9.6], [5.16, 0.48, 2.06], [1.41, 9.85, 4.66], [1.45, 5.85, 8.78], [3.36, 7.97, 5.76], [9.64, 6.75, 11.07], [9.96, 10.71, 0.93], [1.9, 2.33, 10.61], [3.63, 10.02, 0.07], [3.97, 6.1, 7.38], [4.67, 1.23, 10.13], [11.17, 4.01, 0.72], [3.49, 4.76, 9.76], [8.66, 11.18, 3.2], [10.72, 4.01, 5.83], [8.25, 9.28, 10.67], [8.24, 0.05, 8.74], [9.89, 5.82, 8.0], [10.22, 1.57, 10.24], [7.73, 3.24, 6.46], [6.21, 1.84, 4.6], [1.33, 10.98, 10.01], [10.14, 11.14, 5.19], [5.51, 8.15, 1.2], [6.33, 1.06, 7.28], [2.48, 5.12, 1.54], [0.89, 8.66, 0.49], [5.85, 9.81, 10.36], [2.25, 8.35, 9.01], [7.59, 6.3, 1.68], [7.28, 8.7, 3.46], [3.55, 6.92, 11.02], [1.46, 1.57, 5.4], [7.62, 10.32, 5.92], [3.76, 4.97, 4.83], [11.07, 9.35, 6.9], [0.07, 3.34, 8.63], [6.08, 7.78, 6.41], [5.02, 3.18, 8.33], [4.83, 5.63, 2.2], [0.94, 0.46, 1.75], [6.49, 6.05, 4.27], [1.62, 4.24, 3.83], [3.41, 2.26, 3.42], [4.2, 10.52, 4.54], [1.99, 4.11, 6.72], [9.71, 8.4, 4.98], [5.9, 4.8, 6.26], [11.09, 0.74, 7.66], [4.52, 7.43, 3.77], [2.51, 1.99, 8.29], [0.45, 6.53, 6.27], [7.27, 0.62, 0.1], [2.02, 7.26, 3.36], [8.61, 4.11, 10.61], [4.06, 3.24, 0.44], [9.21, 2.08, 1.35], [2.72, 9.59, 2.37], [8.63, 8.36, 7.84], [8.64, 4.03, 3.97], [7.6, 6.92, 9.64], [10.96, 2.37, 3.24], [10.68, 5.72, 3.12], [1.98, 10.5, 7.33], [11.0, 7.81, 8.69]], "Ta": [[1.83, 10.16, 0.8], [3.65, 2.77, 9.59], [8.55, 9.75, 4.49], [3.23, 6.67, 8.97], [10.57, 4.12, 3.99], [4.9, 6.6, 5.77], [10.1, 0.81, 2.29], [0.78, 1.66, 9.15], [5.47, 0.12, 0.17], [9.3, 8.06, 9.63], [3.0, 8.99, 4.21], [0.74, 11.05, 5.98], [4.27, 5.12, 0.4], [0.3, 4.97, 7.57], [3.12, 5.79, 3.26], [0.88, 9.54, 8.64], [10.15, 7.52, 6.72], [7.66, 4.93, 5.34], [5.8, 2.68, 6.68], [2.51, 3.17, 5.28], [8.92, 11.08, 10.49], [6.28, 7.29, 2.65], [7.87, 5.74, 11.04], [4.76, 1.03, 3.84]]}}, "density": {"method": "The volume that VASP's r²SCAN+rVV10 gave after the learned potential's quench.", "known_error": "It was 4% from the measured density (root mean square) in 45 oxide glasses and dense films.", "g_per_cm3": 7.17}, "thermal_conductivity": {"method": "Calculated by the harmonic theory of Allen and Feldman, in r²SCAN+rVV10 without spin, by our plane-wave PAW DFT code. That relaxed the cell's atoms again at its volume, to 0.003 eV/Å, and found its force constants by perturbation theory, at 500 eV and Γ. They were interpolated to 4×4×4 wavevectors, with the long-ranged forces of the Born charges. A mode's diffusivity sums its couplings to the others by the heat flux, and we gave that sum's delta function a Gaussian's standard deviation of 1.1 meV, which is four spacings of the lower half of the modes. The modes have Bose–Einstein statistics, and the structure is frozen at every temperature. Anharmonicity, the long free paths of sound waves, any electrons' heat and a film's interfaces are left out.", "known_error": "It usually reads low, and it failed its check on films. For about 55 bulk oxide glasses at room temperature, it gave a median 0.8 of the measured value, and 0.65 to 1.1 for eight in ten. About a quarter of those were measured as diffusivities, which we multiplied by our own heat capacities. For 19 oxide and nitride films the median was 0.8 too, but that range was 0.5 to 1.6, and it predicted the changes between one laboratory's films no better than assuming none. In–Zn and In–Ga–Zn oxides read 0.45 to 0.75, and no oxide of Hf or Zr could be checked. Other temperatures are nearly unchecked, and the cold values can be much lower still, as Si₃N₄'s was at 100 K.", "cautions": ["Some of these results are doubtful; see the notes after them."], "at_300_k_w_per_m_k": 0.651, "along_x_y_and_z_at_300_k_w_per_m_k": [0.634, 0.639, 0.679], "by_temperature_w_per_m_k": {"100 K": 0.34, "150 K": 0.457, "200 K": 0.542, "250 K": 0.605, "300 K": 0.651, "400 K": 0.711, "500 K": 0.747, "600 K": 0.768}, "notes_on_the_results": {"cautions": ["In this cell, some interpolated modes away from Γ are imaginary, and are left out."]}}, "dielectric_response": {"method": "Perturbation theory in r²SCAN+rVV10 by our DFT code, on a shifted 2×2×2 mesh, with the ions' part from the harmonic modes at Γ. One soft mode can dominate that part in a cell.", "known_error": "These weren't themselves checked against measurements. In 356 oxide cells both constants were a median 2% above those of a method in VASP, whose static constant erred by about 25% against measured oxides. That one was 1.6 to 1.8 times too high for five of nine films with much La or Zr, and only 0.4 to 0.6 of the four highest measured constants, those of Nb₂O₅, SrTa₂O₆, LaLuO₃ and a bismuth borate.", "electronic_dielectric_constant": 4.12, "static_dielectric_constant": 19.2, "mean_born_charges_e": {"Al": 3.19, "La": 4.49, "O": -2.42, "Ta": 5.95}}, "run_times": ["r²SCAN+rVV10 relaxation, perturbation theory with a field and Allen–Feldman sums in our DFT code (99 atoms): 426 s on 16 vCPUs (AMD EPYC)."]}